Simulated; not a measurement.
{"formula": "In8GaSn2", "space_group": "Immm", "property": "Bader charges", "method": {"name": "r²SCAN, with Bader's analysis of the density", "program": "our DFT code", "known_error": "In our tests on over 100 crystals, our DFT code's and VASP's mean charges of an element differed by 0.01 e in the median, and by about 0.3 e at most, in perchlorates, where our DFT code's match a calculation with all the electrons."}, "notes": ["A Bader charge is not an oxidation state: in a salt it's usually smaller, and in an alloy it also counts how the atoms share the space.", "Our own script averages the atoms' charges, and gives any maximum of the density on a bond between two like atoms of a non-metal or metalloid to those atoms.", "Electrons between the atoms, as in an electride, count as an atom's unless the density has a maximum there.", "The values leave out spin–orbit coupling.", "The remaining notes are on the crystal's structure and ground state.", "r²SCAN puts grey tin, the reference for Sn, about 0.1 eV per atom too far below white tin, the metal (against the real difference in Mehl et al., arXiv:2010.07168). So a metal's formation energy can be about 0.1 eV too high for each Sn atom, as our fit to measured intermetallics also finds, with a wide scatter. That changes its energy above the hull only where elemental Sn is a competing phase."], "values": {"mean_charges_e": {"In": 0.07, "Ga": -0.12, "Sn": -0.23}, "mean_basin_volumes_Å3": {"In": 26.5, "Ga": 22.2, "Sn": 29.5}}, "structure": {"cell": {"a": 4.932, "b": 8.971, "c": 13.251}, "sites": [["In", "4g", 0, 0.2786, 0], ["In", "4i", 0, 0, 0.1514], ["In", "8l", 0, 0.2364, 0.3466], ["Ga", "2b", 0, 0.5, 0.5], ["Sn", "4j", 0.5, 0, 0.317]], "relaxed_in": "r²SCAN", "starting_structure": "a calculated one from the Alexandria database"}, "ground_state": {"method": "r²SCAN", "program": "our DFT code", "energy_above_hull_meV_per_atom": 80, "magnetic_order": "none"}, "run_times": {"this_property": ["Our DFT code, r²SCAN single point with Bader charges (11 atoms, 324 k-points): 38 s on 4 vCPUs (Intel Xeon)."]}}